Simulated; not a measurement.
{"material": "amorphous SiO₂/largely crystalline HfO₂ with an oxide layer of 75% Zr and 25% Pr", "family": "dipole layers between amorphous silica and largely crystalline hafnia", "design": {"dopant": "Pr", "codopant": "Zr", "share": 75}, "added_cations_1e14_per_cm2": {"Pr": 1.81, "Zr": 5.44}, "method": "Learned potentials made this structure. NEP89 quenched the two films, and PET-MAD relaxed them, and then, with every mass set to 25 u, melted the middle of the stack at 5000 K, held it at 3200 K for 4.5 ps, cooled it to 1400 K in 9 ps and then to 100 K, and relaxed it. r²SCAN in our DFT code at 500 eV (PAW, Γ point, dipole correction) then relaxed it for up to 12 steps, towards 0.12 eV/Å. Atoms tagged 0 stayed where the potentials put them, and those tagged 2 moved as one body. The undoped stacks' and crystalline oxides' values were calculated beforehand in our DFT code, with the same PAW files. A threshold shift is the vacuum step of a blank, which is the same stack with a layer of HfO₂, less this stack's. The learned potential is poor for open 4f shells, so it melted La in place of Pr, and only the DFT relaxation tells the two apart. There Pr is trivalent, with its 4f electrons held in the core, so their levels are left out of the gap.", "check_against_measurements": "This method missed its check: for six elements, differences between mean shifts were 0.32 V off, where 0.25 was allowed and predicting no change gives 0.44. That supports a large change's direction, and not its size. The other quantities are unchecked. No measured shift was compared for Pr. No measured shift was compared for Zr.", "limits": "There is no silicon channel, gate metal or fixed charge, and the layer was put at the interface by hand. The potentials have no explicit long-range electrostatics. PET-MAD's energies favour large dipoles more than r²SCAN's do, so it probably exaggerates differences between layers. The slab's free faces can set its gap. The melt's height is fixed by an assumed volume for each oxide, which the added thickness mostly repeats.", "note": "This is one small glass. Its step scatters from glass to glass by 0.6 to 1.2 V, depending on the layer, so only the mean of many is a prediction. A state's shares are as our DFT code divides it among the atoms, and another division would give other shares.", "caution": "Some of these results are doubtful; see the notes after them.", "zero_of_the_shifts": "The blank only adds HfO₂ to HfO₂, which should shift nothing, yet its vacuum step lies 0.26 ± 0.05 V from that of the stack with no layer, for an unknown cause. So the zero of these shifts is unsure by about that much, and those from the blank were mostly more negative than the measured ones.", "threshold_shift_of_all_cells_V": {"mean": -0.261, "standard_error": 0.068, "cells": 128, "mean_from_the_stack_with_no_layer": 0.004}, "r2SCAN": {"vacuum_step_hafnia_less_silica_eV": -1.965, "slab_gap_eV": 4.411, "highest_filled_state_shares": {"Si": 0.01, "O": 0.95, "Hf": 0.01, "Zr": 0.01, "Pr": 0.01}, "lowest_empty_state_shares": {"Si": 0.0, "O": 0.4, "Hf": 0.22, "Zr": 0.36, "Pr": 0.02}, "threshold_shift_V": 0.033, "largest_force_left_eV_per_angstrom": 0.115, "dopants": {"Pr": {"effective_coordination_number": 5.18, "oxygen_bond_angstrom": 2.416, "share_of_its_oxygens_on_Si": 0.27, "share_of_its_oxygens_on_Hf": 0.64}, "Zr": {"effective_coordination_number": 5.23, "oxygen_bond_angstrom": 2.076, "share_of_its_oxygens_on_Si": 0.12, "share_of_its_oxygens_on_Hf": 0.71}}, "Si_O_Si_bridges": 43, "oxygens_on_one_Si": 10, "O_O_bonds": 0}, "structure_from_the_learned_potentials": {"cell_angstrom": [10.5, 10.5, 29.0], "elements": "Si O O O O Si Si O O O Si O Si O O Si Si O Si Si O O O O O O O Si O O Si O O O O O O O Si O Si Si O O Si O Si O O O O Si O O O O Si O O O Si O O Si O O Si O O Si Si Si O Hf Hf O O O O O O O O Hf O Hf O O O O O Hf O Hf O Hf O O O O O Hf Hf O O Hf Hf O O O O O Hf Hf O O O O Hf Hf O O O O Hf Hf O O O O Hf Hf O O Hf Hf O Hf Hf O O O Hf O O O O O O O O O Zr Zr O Zr O O O O Zr Pr Zr O Pr Zr O", "tags": "00000101101101110010101010110010110000110110010101101101111000011010010022122212111111222121212112212111221211122211112212211211122222211221221111111111111111111111111", "positions_angstrom": [[2.89, 8.423, 5.672], [7.888, 6.806, 6.02], [8.286, 2.009, 6.999], [9.665, 8.575, 5.524], [4.387, 8.602, 5.097], [2.41, 3.769, 12.438], [6.776, 9.222, 8.554], [4.271, 3.916, 9.305], [0.999, 4.601, 12.403], [8.072, 8.752, 7.69], [8.792, 1.238, 12.728], [10.217, 6.047, 10.45], [1.938, 3.24, 6.739], [8.063, 1.551, 9.596], [3.857, 0.934, 17.987], [9.046, 5.22, 9.744], [1.843, 8.073, 8.213], [3.144, 2.26, 6.26], [6.678, 6.957, 10.796], [1.388, 6.0, 6.214], [5.746, 2.12, 10.501], [4.971, 0.527, 5.507], [3.536, 4.923, 12.537], [1.742, 9.541, 5.315], [1.482, 6.791, 15.982], [8.966, 5.626, 8.209], [7.765, 5.745, 10.557], [10.398, 6.524, 16.354], [0.643, 9.047, 7.672], [0.4, 2.81, 6.435], [9.557, 2.04, 9.85], [2.182, 4.626, 5.976], [3.714, 7.716, 11.901], [9.537, 3.659, 9.758], [7.006, 9.18, 5.262], [5.868, 2.868, 5.951], [1.496, 6.551, 7.746], [10.315, 5.756, 5.917], [2.298, 8.342, 11.374], [5.403, 5.987, 11.138], [8.16, 8.385, 6.096], [6.906, 0.98, 10.542], [7.527, 0.512, 11.941], [10.125, 0.452, 6.044], [8.85, 5.644, 6.585], [2.501, 2.966, 10.991], [0.329, 9.528, 6.134], [2.081, 9.843, 11.857], [4.987, 1.571, 8.011], [9.801, 1.715, 11.458], [2.147, 8.259, 9.761], [9.874, 1.693, 7.016], [7.848, 2.262, 13.679], [6.409, 10.236, 9.708], [2.157, 7.042, 5.237], [6.55, 7.807, 9.423], [4.385, 6.275, 12.337], [2.206, 5.393, 10.22], [9.609, 0.348, 13.758], [5.635, 9.435, 7.427], [4.702, 1.822, 6.418], [6.578, 3.609, 8.313], [3.113, 8.473, 7.289], [1.027, 5.814, 11.298], [2.65, 2.632, 13.566], [1.97, 3.516, 8.324], [2.714, 3.951, 9.679], [10.328, 1.296, 8.501], [8.047, 4.34, 6.121], [5.39, 2.794, 9.057], [7.188, 3.207, 6.843], [5.518, 9.542, 5.814], [3.591, 2.165, 22.075], [0.09, 0.694, 23.468], [1.855, 7.717, 18.418], [7.086, 2.164, 22.08], [5.336, 4.652, 23.845], [5.342, 7.093, 23.896], [3.438, 6.378, 17.904], [5.342, 9.901, 23.842], [5.705, 2.801, 16.241], [1.832, 6.093, 19.863], [8.687, 8.82, 20.282], [3.702, 10.15, 19.754], [1.974, 10.293, 14.683], [0.109, 4.914, 19.755], [0.088, 4.692, 21.888], [0.085, 7.416, 22.083], [0.096, 9.943, 21.884], [8.605, 1.67, 16.354], [1.843, 9.898, 23.839], [5.679, 8.783, 13.605], [3.588, 4.693, 21.89], [3.523, 4.946, 19.649], [0.088, 2.167, 22.082], [5.462, 7.441, 18.356], [2.052, 8.784, 20.158], [3.589, 7.413, 22.086], [8.836, 4.652, 23.844], [0.032, 0.952, 18.104], [7.093, 7.411, 22.077], [3.644, 6.612, 15.723], [8.816, 7.619, 18.599], [1.912, 0.815, 19.857], [1.843, 1.84, 23.892], [3.591, 0.694, 23.467], [7.2, 4.914, 19.797], [8.835, 7.096, 23.903], [5.322, 6.024, 19.771], [4.296, 1.057, 14.987], [5.323, 0.862, 20.088], [3.595, 9.938, 21.885], [7.089, 5.946, 23.472], [8.837, 3.282, 22.37], [7.09, 8.755, 18.258], [8.82, 0.825, 19.943], [8.814, 3.54, 20.208], [8.931, 6.102, 20.031], [7.088, 0.696, 23.471], [8.838, 8.532, 22.368], [5.354, 8.782, 20.214], [1.836, 4.648, 23.844], [8.843, 9.905, 23.836], [4.956, 6.679, 13.818], [8.827, 2.169, 18.391], [1.838, 8.529, 22.368], [4.148, 8.614, 15.221], [0.043, 3.49, 18.295], [3.548, 4.744, 15.243], [5.336, 1.845, 23.898], [5.338, 3.284, 22.37], [5.342, 8.53, 22.369], [1.832, 7.09, 23.898], [7.089, 9.942, 21.887], [0.084, 5.944, 23.474], [7.039, 10.156, 19.786], [5.356, 3.563, 20.16], [1.84, 3.282, 22.368], [3.586, 5.944, 23.475], [1.883, 3.575, 20.164], [8.837, 1.844, 23.897], [7.09, 4.689, 21.889], [0.096, 10.271, 19.834], [7.335, 6.204, 18.139], [1.713, 9.344, 17.075], [4.702, 10.201, 12.74], [2.006, 1.947, 16.431], [6.78, 7.932, 12.115], [7.213, 3.633, 18.194], [9.473, 7.897, 16.44], [6.981, 1.034, 18.208], [9.432, 5.378, 15.784], [3.341, 10.132, 16.298], [6.976, 1.356, 15.255], [3.908, 8.844, 18.114], [3.62, 2.866, 15.723], [5.524, 6.616, 16.478], [1.282, 7.235, 12.014], [0.017, 8.712, 18.67], [3.574, 3.532, 18.084], [2.98, 0.541, 13.199], [10.333, 10.236, 15.827], [5.414, 2.288, 18.543], [6.79, 9.938, 14.822], [7.205, 4.988, 16.144], [1.737, 2.261, 18.414], [0.084, 6.281, 18.033]]}, "structure_after_r2SCAN": {"cell_angstrom": [10.5, 10.5, 29.0], "elements": "Si O O O O Si Si O O O Si O Si O O Si Si O Si Si O O O O O O O Si O O Si O O O O O O O Si O Si Si O O Si O Si O O O O Si O O O O Si O O O Si O O Si O O Si O O Si Si Si O Hf Hf O O O O O O O O Hf O Hf O O O O O Hf O Hf O Hf O O O O O Hf Hf O O Hf Hf O O O O O Hf Hf O O O O Hf Hf O O O O Hf Hf O O O O Hf Hf O O Hf Hf O Hf Hf O O O Hf O O O O O O O O O Zr Zr O Zr O O O O Zr Pr Zr O Pr Zr O", "tags": "00000101101101110010101010110010110000110110010101101101111000011010010022122212111111222121212112212111221211122211112212211211122222211221221111111111111111111111111", "positions_angstrom": [[2.89, 8.423, 5.672], [7.888, 6.806, 6.02], [8.286, 2.009, 6.999], [9.665, 8.575, 5.524], [4.387, 8.602, 5.097], [2.617, 3.861, 12.412], [6.776, 9.222, 8.554], [4.299, 3.926, 9.261], [1.179, 4.662, 12.419], [8.072, 8.752, 7.69], [9.117, 1.239, 12.631], [10.366, 6.162, 10.46], [1.938, 3.24, 6.739], [8.138, 1.961, 9.758], [4.679, 0.905, 17.7], [9.269, 5.249, 9.722], [1.843, 8.073, 8.213], [3.144, 2.26, 6.26], [6.898, 6.902, 10.694], [1.388, 6.0, 6.214], [5.738, 2.08, 10.5], [4.971, 0.527, 5.507], [3.675, 5.083, 12.489], [1.742, 9.541, 5.315], [2.287, 6.464, 15.443], [8.966, 5.626, 8.209], [7.952, 5.668, 10.528], [11.232, 6.365, 15.975], [0.643, 9.047, 7.672], [0.4, 2.81, 6.435], [9.723, 2.132, 9.836], [2.182, 4.626, 5.976], [3.874, 7.722, 11.558], [9.908, 3.744, 9.751], [7.006, 9.18, 5.262], [5.868, 2.868, 5.951], [1.496, 6.551, 7.746], [10.315, 5.756, 5.917], [2.435, 8.405, 11.309], [5.602, 5.95, 10.976], [8.16, 8.385, 6.096], [7.052, 1.102, 10.554], [7.735, 0.616, 11.928], [10.125, 0.452, 6.044], [8.85, 5.644, 6.585], [2.61, 3.02, 10.983], [0.329, 9.528, 6.134], [2.385, 9.933, 11.76], [4.987, 1.571, 8.011], [10.108, 1.657, 11.364], [2.072, 8.308, 9.746], [9.874, 1.693, 7.016], [8.408, 2.368, 13.63], [6.75, 10.356, 9.627], [2.157, 7.042, 5.237], [6.565, 7.829, 9.412], [4.562, 6.363, 12.097], [2.303, 5.441, 10.197], [9.802, 0.232, 13.663], [5.635, 9.435, 7.427], [4.702, 1.822, 6.418], [6.578, 3.609, 8.313], [3.113, 8.473, 7.289], [1.175, 5.895, 11.322], [3.1, 2.75, 13.486], [1.97, 3.516, 8.324], [2.75, 3.984, 9.646], [10.328, 1.296, 8.501], [8.047, 4.34, 6.121], [5.402, 2.785, 9.052], [7.188, 3.207, 6.843], [5.518, 9.542, 5.814], [4.521, 2.154, 21.725], [1.02, 0.684, 23.118], [2.761, 7.678, 18.144], [8.017, 2.153, 21.729], [6.266, 4.641, 23.495], [6.272, 7.082, 23.546], [4.303, 6.335, 17.56], [6.273, 9.89, 23.491], [6.519, 2.614, 16.009], [2.728, 6.055, 19.551], [9.596, 8.793, 19.918], [4.617, 10.127, 19.436], [2.592, 10.367, 14.418], [1.011, 4.877, 19.404], [1.018, 4.682, 21.538], [1.015, 7.405, 21.732], [1.026, 9.933, 21.534], [9.66, 1.557, 16.101], [2.773, 9.888, 23.489], [6.21, 8.853, 13.421], [4.518, 4.682, 21.539], [4.434, 4.926, 19.299], [1.019, 2.156, 21.732], [6.355, 7.442, 17.958], [2.952, 8.756, 19.849], [4.519, 7.403, 21.735], [9.767, 4.641, 23.493], [0.984, 0.868, 17.808], [8.023, 7.401, 21.726], [4.414, 6.559, 15.385], [9.714, 7.548, 18.22], [2.818, 0.756, 19.585], [2.773, 1.829, 23.541], [4.522, 0.683, 23.116], [8.088, 4.876, 19.425], [9.765, 7.086, 23.553], [6.21, 6.009, 19.378], [4.894, 1.06, 14.597], [6.258, 0.839, 19.731], [4.525, 9.928, 21.534], [8.019, 5.935, 23.122], [9.767, 3.271, 22.02], [8.015, 8.717, 17.89], [9.702, 0.8, 19.579], [9.73, 3.525, 19.862], [9.835, 6.068, 19.654], [8.018, 0.686, 23.12], [9.768, 8.521, 22.017], [6.287, 8.762, 19.857], [2.766, 4.638, 23.494], [9.773, 9.894, 23.486], [5.271, 6.845, 13.474], [9.788, 2.147, 18.058], [2.768, 8.519, 22.017], [4.822, 8.638, 15.014], [0.963, 3.429, 17.976], [4.898, 4.701, 15.001], [6.267, 1.834, 23.548], [6.268, 3.273, 22.02], [6.272, 8.519, 22.019], [2.763, 7.08, 23.547], [8.02, 9.931, 21.537], [1.014, 5.934, 23.123], [7.953, 10.115, 19.411], [6.288, 3.549, 19.811], [2.77, 3.271, 22.018], [4.516, 5.933, 23.125], [2.804, 3.546, 19.836], [9.767, 1.834, 23.547], [8.02, 4.679, 21.538], [0.983, 10.205, 19.496], [8.182, 6.162, 17.778], [2.525, 9.091, 16.643], [5.131, 10.113, 12.432], [2.853, 1.927, 16.18], [7.205, 7.863, 11.972], [8.12, 3.567, 17.836], [10.388, 7.803, 16.093], [7.848, 0.95, 17.754], [10.146, 5.274, 15.502], [4.042, 10.164, 16.002], [7.891, 1.204, 15.238], [4.742, 8.827, 17.821], [4.442, 2.844, 15.408], [6.394, 6.733, 16.058], [1.459, 7.315, 12.054], [0.919, 8.627, 18.365], [4.486, 3.505, 17.762], [3.52, 0.642, 12.896], [11.083, 10.106, 15.539], [6.304, 2.247, 18.199], [7.318, 9.902, 14.732], [7.894, 4.918, 15.766], [2.666, 2.199, 18.148], [1.004, 6.198, 17.652]]}, "notes_on_the_results": {"known_limit": "Where our DFT code holds a lanthanide's 4f shell in the core, it uses pslibrary's PAW files with an added f projector. That projector was set by agreement with VASP, so a repeat in VASP isn't wholly independent. "}, "run_times": ["melt and quench of 2 cells with the learned potential PET-MAD, 64 runs (167 atoms): 2,138 to 7,939 s each on 4 vCPUs (AMD EPYC, Intel Xeon).", "r²SCAN relaxation in our DFT code, 128 runs (167 atoms): 136 to 1,283 s each on 16 vCPUs (AMD EPYC, Intel Xeon).", "HSE06 single point in our DFT code, 4 runs (167 atoms): 531 to 1,352 s each on 16 vCPUs (AMD EPYC, Intel Xeon)."]}